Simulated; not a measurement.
{"material": "amorphous SiO₂/largely crystalline HfO₂ with an oxide layer of 75% Po and 25% In", "family": "dipole layers between amorphous silica and largely crystalline hafnia", "design": {"dopant": "Po", "codopant": "In", "share": 25}, "added_cations_1e14_per_cm2": {"In": 1.81, "Po": 5.44}, "method": "Learned potentials made this structure. NEP89 quenched the two films, and PET-MAD relaxed them, and then, with every mass set to 25 u, melted the middle of the stack at 5000 K, held it at 3200 K for 4.5 ps, cooled it to 1400 K in 9 ps and then to 100 K, and relaxed it. r²SCAN at 500 eV (PAW, Γ point, dipole correction) then relaxed it for up to 12 steps, towards 0.12 eV/Å. Atoms tagged 0 stayed where the potentials put them, and those tagged 2 moved as one body. The undoped stacks' and crystalline oxides' values were calculated beforehand in the DFT code, with the same PAW files. A threshold shift is the vacuum step of a blank, which is the same stack with a layer of HfO₂, less this stack's.", "check_against_measurements": "This method missed its check: for six elements, differences between mean shifts were 0.32 V off, where 0.25 was allowed and predicting no change gives 0.44. That supports a large change's direction, and not its size. The other quantities are unchecked. No measured shift was compared for In. No measured shift was compared for Po.", "limits": "There is no silicon channel, gate metal or fixed charge, and the layer was put at the interface by hand. The potentials have no explicit long-range electrostatics. PET-MAD's energies favour large dipoles more than r²SCAN's do, so it probably exaggerates differences between layers. The slab's free faces can set its gap. The melt's height is fixed by an assumed volume for each oxide, which the added thickness mostly repeats.", "note": "This is one small glass. Its step scatters from glass to glass by 0.6 to 1.2 V, depending on the layer, so only the mean of many is a prediction. A state's shares are as the DFT code divides it among the atoms, and another division would give other shares.", "zero_of_the_shifts": "The blank only adds HfO₂ to HfO₂, which should shift nothing, yet its vacuum step lies 0.26 ± 0.05 V from that of the stack with no layer, for an unknown cause. So the zero of these shifts is unsure by about that much, and those from the blank were mostly more negative than the measured ones.", "threshold_shift_of_all_cells_V": {"mean": -0.716, "standard_error": 0.068, "cells": 125, "mean_from_the_stack_with_no_layer": -0.455}, "r2SCAN": {"vacuum_step_hafnia_less_silica_eV": 0.169, "slab_gap_eV": 1.463, "highest_filled_state_shares": {"O": 0.95, "Si": 0.0, "Hf": 0.05, "Po": 0.0, "In": 0.01}, "lowest_empty_state_shares": {"O": 0.47, "Si": 0.04, "Hf": 0.0, "Po": 0.49, "In": 0.0}, "threshold_shift_V": -1.584, "largest_force_left_eV_per_angstrom": 0.591, "dopants": {"In": {"effective_coordination_number": 4.69, "oxygen_bond_angstrom": 2.121, "share_of_its_oxygens_on_Si": 0.2, "share_of_its_oxygens_on_Hf": 0.8}, "Po": {"effective_coordination_number": 3.74, "oxygen_bond_angstrom": 2.079, "share_of_its_oxygens_on_Si": 0.48, "share_of_its_oxygens_on_Hf": 0.33}}, "Si_O_Si_bridges": 43, "oxygens_on_one_Si": 11, "O_O_bonds": 0}, "structure_from_the_learned_potentials": {"cell_angstrom": [10.5, 10.5, 29.0], "elements": "O O O O O Si Si O Si Si Si O Si Si O O O Si O Si Si O O Si Si Si O O O O O Si O O O O O O O O Si O O O Si O O O O O O O O Si O O O Si Si O Si Si Si O Si O Si O O O O O Hf O O O Hf O Hf O O O O O O O Hf O O O Hf Hf O O O O Hf O O O O O O Hf Hf O Hf O Hf O O Hf O O Hf Hf O O Hf O Hf O Hf O Hf O Hf O O Hf O Hf O O Hf O O O O O O O Hf Hf Po O Po O O O O In O Po O O O O O In Po O Po O Po O O", "tags": "10101100000011110010110100110001001100111010000101011100101101001011011021122222121211221221222121211111111222211122211221121112221212122121121111111111111111111111111", "positions_angstrom": [[3.582, 9.305, 13.907], [6.463, 9.793, 5.079], [8.212, 4.272, 14.5], [7.145, 3.904, 5.46], [10.076, 4.012, 12.545], [10.252, 0.758, 8.994], [5.062, 9.721, 5.917], [4.737, 3.018, 6.003], [2.286, 0.317, 5.996], [1.471, 7.931, 7.265], [6.609, 5.971, 8.352], [3.157, 4.156, 7.733], [2.178, 7.216, 10.542], [8.509, 4.255, 12.926], [0.926, 7.689, 8.856], [2.856, 7.415, 12.047], [5.326, 6.929, 7.977], [5.747, 4.28, 6.194], [2.84, 8.609, 9.855], [3.699, 2.698, 7.193], [2.353, 10.089, 10.364], [7.468, 3.189, 12.199], [3.79, 0.089, 5.36], [7.814, 10.244, 10.42], [8.681, 3.822, 6.028], [6.807, 9.943, 8.346], [9.386, 10.181, 9.895], [1.823, 9.85, 11.888], [4.597, 8.189, 5.807], [6.177, 4.528, 7.745], [0.676, 4.201, 8.372], [4.003, 2.121, 9.959], [8.748, 3.639, 7.647], [8.982, 10.395, 5.14], [5.558, 4.959, 12.037], [6.837, 6.008, 9.939], [1.889, 9.407, 6.708], [8.011, 6.479, 7.631], [9.914, 2.246, 9.582], [7.202, 0.777, 9.23], [2.203, 4.365, 9.029], [4.516, 2.015, 8.412], [5.159, 2.616, 10.951], [9.978, 0.842, 7.356], [9.97, 1.032, 5.74], [5.452, 10.163, 7.456], [8.366, 7.775, 5.317], [2.673, 3.126, 10.015], [2.732, 6.909, 7.013], [3.585, 0.63, 10.432], [0.962, 0.732, 5.132], [1.522, 2.347, 19.787], [1.262, 0.273, 9.348], [2.408, 8.716, 12.97], [9.45, 2.54, 5.381], [2.49, 1.681, 6.87], [9.223, 9.506, 16.397], [7.912, 9.303, 5.658], [5.852, 3.361, 12.213], [7.018, 8.971, 9.665], [9.066, 6.73, 6.372], [6.63, 6.103, 11.596], [4.341, 6.862, 6.668], [4.889, 5.607, 5.763], [5.513, 1.86, 14.914], [9.337, 5.275, 5.69], [9.745, 3.712, 8.908], [6.25, 2.732, 16.072], [0.046, 7.358, 6.702], [2.504, 5.772, 9.809], [9.343, 4.928, 9.912], [7.828, 9.237, 7.292], [9.598, 9.377, 22.381], [9.202, 4.178, 18.151], [9.608, 1.632, 13.623], [0.21, 0.627, 22.102], [6.929, 7.626, 23.472], [5.778, 2.377, 23.911], [4.338, 2.375, 22.392], [2.97, 9.368, 23.854], [9.419, 9.305, 20.21], [0.526, 5.877, 23.917], [1.369, 0.642, 17.72], [5.778, 5.88, 23.911], [5.205, 2.803, 13.592], [1.221, 0.941, 15.016], [6.93, 4.128, 23.477], [2.968, 5.872, 23.865], [6.709, 7.982, 17.969], [0.211, 4.125, 22.105], [9.595, 2.377, 22.384], [2.811, 7.46, 19.794], [2.932, 0.625, 21.906], [5.458, 4.125, 22.096], [2.969, 2.367, 23.87], [4.079, 9.443, 20.298], [9.596, 5.877, 22.38], [4.026, 2.291, 20.156], [0.526, 2.374, 23.921], [1.286, 8.426, 16.841], [1.589, 3.739, 17.729], [1.218, 3.943, 14.846], [9.287, 7.707, 18.146], [7.889, 3.952, 16.44], [8.057, 7.765, 16.34], [6.858, 9.35, 20.158], [10.441, 9.378, 18.299], [5.459, 7.623, 22.086], [4.341, 5.873, 22.391], [2.936, 7.613, 21.906], [8.217, 2.381, 23.849], [8.121, 7.61, 19.792], [6.99, 5.907, 16.584], [4.1, 5.788, 20.278], [1.678, 7.622, 23.491], [1.676, 4.122, 23.497], [8.186, 4.127, 21.892], [9.213, 5.902, 20.345], [5.616, 5.966, 18.148], [8.185, 0.631, 21.892], [6.926, 0.628, 23.475], [6.768, 6.023, 19.737], [2.643, 0.621, 19.696], [8.217, 9.378, 23.842], [2.708, 4.178, 19.695], [9.469, 0.668, 18.497], [7.929, 0.664, 19.821], [2.933, 4.115, 21.913], [0.527, 9.375, 23.918], [4.343, 9.373, 22.383], [4.236, 7.618, 18.35], [1.678, 0.623, 23.493], [1.622, 9.215, 19.534], [0.214, 7.628, 22.097], [8.019, 4.214, 19.805], [5.778, 9.377, 23.905], [8.218, 5.881, 23.844], [9.4, 2.54, 20.199], [8.188, 7.625, 21.89], [6.918, 2.396, 20.102], [6.654, 4.047, 18.201], [5.456, 0.627, 22.09], [10.425, 2.517, 18.361], [5.418, 9.397, 18.759], [2.924, 3.968, 16.21], [9.307, 2.407, 16.514], [0.846, 2.566, 13.375], [7.04, 8.413, 14.723], [6.533, 0.548, 18.273], [6.208, 7.562, 12.017], [7.601, 10.267, 11.982], [5.439, 2.352, 18.542], [1.679, 5.888, 19.533], [6.038, 9.327, 13.266], [3.116, 5.936, 16.176], [6.392, 0.568, 14.545], [1.133, 8.354, 13.933], [4.133, 4.223, 18.133], [4.0, 1.537, 15.508], [9.504, 0.703, 15.415], [9.623, 6.973, 9.889], [0.618, 7.012, 11.198], [1.037, 6.953, 15.46], [8.103, 5.714, 12.216], [2.67, 10.482, 16.123], [9.532, 6.709, 15.533], [3.943, 0.387, 18.112]]}, "structure_after_r2SCAN": {"cell_angstrom": [10.5, 10.5, 29.0], "elements": "O O O O O Si Si O Si Si Si O Si Si O O O Si O Si Si O O Si Si Si O O O O O Si O O O O O O O O Si O O O Si O O O O O O O O Si O O O Si Si O Si Si Si O Si O Si O O O O O Hf O O O Hf O Hf O O O O O O O Hf O O O Hf Hf O O O O Hf O O O O O O Hf Hf O Hf O Hf O O Hf O O Hf Hf O O Hf O Hf O Hf O Hf O Hf O O Hf O Hf O O Hf O O O O O O O Hf Hf Po O Po O O O O In O Po O O O O O In Po O Po O Po O O", "tags": "10101100000011110010110100110001001100111010000101011100101101001011011021122222121211221221222121211111111222211122211221121112221212122121121111111111111111111111111", "positions_angstrom": [[3.78, 9.139, 13.664], [6.463, 9.793, 5.079], [8.027, 4.594, 14.132], [7.145, 3.904, 5.46], [10.105, 4.316, 12.312], [10.299, 0.795, 8.99], [5.062, 9.721, 5.917], [4.737, 3.018, 6.003], [2.286, 0.317, 5.996], [1.471, 7.931, 7.265], [6.609, 5.971, 8.352], [3.157, 4.156, 7.733], [2.073, 7.303, 10.296], [8.56, 4.514, 12.644], [0.977, 7.704, 8.856], [2.843, 7.379, 11.79], [5.326, 6.929, 7.977], [5.747, 4.28, 6.194], [2.887, 8.729, 9.751], [3.699, 2.698, 7.193], [2.415, 10.154, 10.37], [7.521, 3.576, 11.77], [3.79, 0.089, 5.36], [7.875, 10.33, 10.368], [8.681, 3.822, 6.028], [6.807, 9.943, 8.346], [9.437, 10.206, 9.858], [1.884, 9.812, 11.871], [4.597, 8.189, 5.807], [6.177, 4.528, 7.745], [0.676, 4.201, 8.372], [3.991, 2.204, 9.943], [8.748, 3.639, 7.647], [8.982, 10.395, 5.14], [5.565, 5.231, 12.044], [6.789, 6.128, 9.921], [1.889, 9.407, 6.708], [8.011, 6.479, 7.631], [9.909, 2.268, 9.586], [7.225, 0.808, 9.162], [2.19, 4.394, 9.007], [4.516, 2.015, 8.412], [5.169, 2.898, 10.769], [9.978, 0.842, 7.356], [9.97, 1.032, 5.74], [5.452, 10.163, 7.456], [8.366, 7.775, 5.317], [2.632, 3.15, 9.998], [2.732, 6.909, 7.013], [3.636, 0.733, 10.528], [0.962, 0.732, 5.132], [1.463, 2.804, 19.331], [1.321, 0.392, 9.379], [2.498, 8.569, 12.848], [9.45, 2.54, 5.381], [2.49, 1.681, 6.87], [9.06, 9.857, 16.011], [7.912, 9.303, 5.658], [5.918, 3.636, 11.99], [7.073, 9.012, 9.675], [9.066, 6.73, 6.372], [6.526, 6.414, 11.532], [4.341, 6.862, 6.668], [4.889, 5.607, 5.763], [5.542, 2.098, 14.696], [9.337, 5.275, 5.69], [9.743, 3.724, 8.898], [6.075, 3.097, 15.858], [0.046, 7.358, 6.702], [2.496, 5.807, 9.709], [9.257, 4.941, 9.839], [7.828, 9.237, 7.292], [9.555, 9.804, 21.932], [9.145, 4.617, 17.684], [9.363, 1.948, 13.231], [0.168, 1.054, 21.653], [6.886, 8.054, 23.023], [5.735, 2.804, 23.462], [4.296, 2.802, 21.943], [2.927, 9.796, 23.405], [9.339, 9.723, 19.756], [0.483, 6.305, 23.468], [1.267, 1.097, 17.348], [5.736, 6.308, 23.462], [5.367, 2.972, 13.327], [0.988, 1.15, 14.67], [6.887, 4.555, 23.028], [2.926, 6.299, 23.416], [6.667, 8.333, 17.619], [0.168, 4.552, 21.656], [9.552, 2.804, 21.935], [2.751, 7.938, 19.358], [2.89, 1.053, 21.458], [5.416, 4.552, 21.647], [2.927, 2.795, 23.421], [4.021, 9.851, 19.839], [9.554, 6.304, 21.931], [3.965, 2.727, 19.672], [0.483, 2.802, 23.472], [1.242, 8.951, 16.53], [1.517, 4.152, 17.226], [1.187, 4.047, 14.479], [9.302, 8.053, 17.715], [7.77, 4.36, 16.111], [8.017, 8.052, 15.974], [6.78, 9.769, 19.724], [10.328, 9.828, 17.908], [5.417, 8.05, 21.637], [4.298, 6.3, 21.942], [2.893, 8.04, 21.457], [8.174, 2.808, 23.4], [8.075, 8.003, 19.371], [6.887, 6.276, 16.216], [4.054, 6.234, 19.79], [1.635, 8.05, 23.042], [1.634, 4.549, 23.048], [8.143, 4.554, 21.444], [9.186, 6.32, 19.884], [5.519, 6.383, 17.857], [8.143, 1.058, 21.443], [6.884, 1.055, 23.026], [6.72, 6.431, 19.401], [2.565, 1.062, 19.287], [8.174, 9.805, 23.393], [2.635, 4.635, 19.226], [9.35, 1.1, 18.05], [7.835, 1.069, 19.399], [2.891, 4.542, 21.464], [0.484, 9.802, 23.47], [4.3, 9.801, 21.934], [4.132, 8.044, 17.856], [1.636, 1.05, 23.044], [1.533, 9.676, 19.146], [0.171, 8.055, 21.648], [7.995, 4.635, 19.398], [5.736, 9.804, 23.456], [8.175, 6.308, 23.395], [9.368, 2.984, 19.734], [8.145, 8.052, 21.441], [6.868, 2.797, 19.678], [6.572, 4.487, 17.864], [5.414, 1.054, 21.641], [10.348, 2.915, 17.901], [5.358, 9.796, 18.316], [2.882, 4.241, 15.726], [9.12, 2.788, 16.08], [0.707, 2.649, 13.108], [6.815, 8.645, 14.474], [6.44, 0.946, 17.824], [6.056, 7.862, 11.899], [7.638, 10.406, 11.912], [5.386, 2.767, 18.124], [1.649, 6.363, 18.934], [5.891, 9.609, 13.072], [2.889, 6.165, 15.356], [6.617, 0.898, 14.436], [1.303, 8.184, 13.878], [4.035, 4.716, 17.644], [4.015, 1.629, 14.987], [8.817, 1.068, 14.99], [9.418, 6.907, 10.174], [0.582, 6.982, 11.162], [0.882, 7.154, 15.584], [8.164, 6.137, 11.978], [2.469, 10.782, 15.812], [9.448, 7.054, 15.03], [3.809, 0.737, 17.657]]}, "run_times": ["melt and quench of 2 cells with the learned potential PET-MAD, 64 runs (167 atoms): 2,156 to 4,934 s each on 4 vCPUs (AMD EPYC, Intel Xeon).", "r²SCAN relaxation, 125 runs (167 atoms): 555 to 2,486 s each on 16 vCPUs (AMD EPYC, Intel Xeon).", "HSE06 single point, 4 runs (167 atoms): 668 to 1,699 s each on 16 vCPUs (AMD EPYC, Intel Xeon)."]}